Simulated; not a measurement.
{"formula": "LaScNi10", "space_group": "Pmmm", "property": "Bader charges", "method": {"name": "r²SCAN, with Bader's analysis of the density", "program": "our DFT code", "known_error": "In our tests on over 100 crystals, our DFT code's and VASP's mean charges of an element differed by 0.01 e in the median, and by about 0.3 e at most, in perchlorates, where our DFT code's match a calculation with all the electrons."}, "notes": ["A Bader charge is not an oxidation state: in a salt it's usually smaller, and in an alloy it also counts how the atoms share the space.", "Our own script averages the atoms' charges, and gives any maximum of the density on a bond between two like atoms of a non-metal or metalloid to those atoms.", "Electrons between the atoms, as in an electride, count as an atom's unless the density has a maximum there.", "The remaining notes are on the crystal's structure and ground state.", "r²SCAN can give a metal moments that are too large, or that the real one lacks, and can choose the wrong order."], "structure": {"cell": {"a": 3.932, "b": 4.816, "c": 8.398}, "sites": [["La", "1a", 0, 0, 0], ["Sc", "1g", 0, 0.5, 0.5], ["Ni", "1d", 0.5, 0, 0.5], ["Ni", "1f", 0.5, 0.5, 0], ["Ni", "2q", 0, 0, 0.3432], ["Ni", "2r", 0, 0.5, 0.1815], ["Ni", "4v", 0.5, 0.255, 0.2603]], "relaxed_in": "r²SCAN", "starting_structure": "a calculated one from the Alexandria database"}, "values": {"mean_charges_e": {"La": 1.44, "Sc": 1.68, "Ni": -0.31}, "mean_basin_volumes_Å3": {"La": 19.1, "Sc": 10.8, "Ni": 12.9}}, "ground_state": {"method": "r²SCAN", "program": "our DFT code", "energy_above_hull_meV_per_atom": 13, "magnetic_order": "ferromagnetic"}, "run_times": {"this_property": ["Our DFT code, r²SCAN single point with Bader charges (12 atoms, 550 k-points, spin-polarised): 76 s on 16 vCPUs (Intel Xeon)."]}}